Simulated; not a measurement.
{"formula": "Ca4Sb2Te", "space_group": "I-42d", "property": "Seebeck coefficient against doping and temperature", "of": {"carriers": "holes"}, "method": {"name": "Boltzmann equation at a constant relaxation time, on r²SCAN's bands with spin–orbit coupling and without rVV10", "program": "The DFT code and BoltzTraP2 26.3.1", "known_error": "In our only tests with gaps over 1 eV in r²SCAN, on three oxides and TiCoSb, whose gaps reach 2.2 eV, it fell short of all 14 measured coefficients, typically by a third."}, "notes": ["BoltzTraP2 interpolated the bands from 138 k-points that symmetry leaves distinct, and misses further points near the edges by about 3 meV.", "Each mass is that of one parabolic band with as many holes and the same conductivity or Seebeck coefficient.", "The values without an axis are for grains of all orientations side by side.", "While one sign of carrier conducts, the coefficient depends on how the relaxation time changes with energy, and not on its length. The second set of values has scattering in proportion to the density of states, which in doped crystals missed measurements by more, nearly always falling short, and sometimes had the wrong sign.", "Doping only moves the Fermi level in the static crystal's bands, which is crude at 10²¹ per cm³. Phonon drag and polarons are left out, and whether the crystal can be so doped or so heated isn't calculated.", "The remaining notes are on the crystal's structure and ground state.", "The gap in r²SCAN+rVV10 is typically 20 to 30% too narrow, by our tests.", "With spin–orbit coupling a gap in r²SCAN+rVV10 is usually too narrow, so it needn't be nearer the real one than the gap without."], "caution": "Some of these results are doubtful; see the notes after them.", "structure": {"cell": {"a": 9.439, "c": 9.434}, "sites": [["Ca", "16e", 0.0753, 0.1745, 0.3075], ["Sb", "8d", 0.3686, 0.25, 0.125], ["Te", "4a", 0, 0, 0]], "relaxed_in": "r²SCAN+rVV10", "starting_structure": "a calculated one from the Alexandria database"}, "values": {"net_doping_per_cm3": [1e+18, 1e+19, 1e+20, 1e+21], "seebeck_coefficient_microvolt_per_K": {"300 K": [364, 189, 81, 21], "600 K": [495, 303, 144, 41], "900 K": [567, 372, 193, 61]}, "seebeck_coefficient_with_scattering_by_density_of_states_microvolt_per_K": {"300 K": [282, 109, 32, -17], "600 K": [395, 206, 66, -25], "900 K": [467, 273, 104, -19]}, "seebeck_coefficient_by_axis_microvolt_per_K": {"a": {"300 K": [358, 182, 78, 21], "600 K": [487, 296, 140, 42], "900 K": [562, 367, 190, 62]}, "c": {"300 K": [386, 210, 88, 22], "600 K": [514, 322, 152, 41], "900 K": [580, 385, 201, 60]}}, "conductivity_over_relaxation_time_1e18_per_ohm_m_s": {"300 K": [0.073, 0.68, 5.4, 28], "600 K": [0.059, 0.57, 5.0, 26], "900 K": [0.048, 0.47, 4.2, 23]}, "conductivity_over_relaxation_time_by_axis_1e18_per_ohm_m_s": {"a": {"300 K": [0.085, 0.77, 5.7, 29], "600 K": [0.064, 0.62, 5.2, 27], "900 K": [0.051, 0.5, 4.4, 24]}, "c": {"300 K": [0.049, 0.49, 4.9, 28], "600 K": [0.047, 0.47, 4.5, 26], "900 K": [0.042, 0.42, 3.9, 22]}}, "undoped_seebeck_coefficient_microvolt_per_K": {"900 K": 481}, "undoped_seebeck_coefficient_with_scattering_by_density_of_states_microvolt_per_K": {"900 K": 742}, "undoped_seebeck_coefficient_by_axis_microvolt_per_K": {"a": {"900 K": 524}, "c": {"900 K": 384}}, "undoped_conductivity_over_relaxation_time_1e18_per_ohm_m_s": {"900 K": 0.0021}, "undoped_conductivity_over_relaxation_time_by_axis_1e18_per_ohm_m_s": {"a": {"900 K": 0.0021}, "c": {"900 K": 0.0019}}, "undoped_carriers_of_each_sign_per_cm3": {"900 K": 3.5e+16}, "fermi_level_below_the_valence_band_top_eV": {"300 K": [-0.04, 0.03, 0.16, 0.44], "600 K": [-0.15, -0.03, 0.13, 0.42], "900 K": [-0.3, -0.12, 0.08, 0.39]}, "conductivity_mass_in_electron_masses": {"300 K": [0.39, 0.42, 0.52, 0.99], "600 K": [0.48, 0.49, 0.57, 1.1], "900 K": [0.59, 0.6, 0.66, 1.2]}, "seebeck_mass_in_electron_masses": {"300 K": [0.37, 0.41, 0.61, 0.71], "600 K": [0.5, 0.52, 0.62, 0.69], "900 K": [0.59, 0.6, 0.65, 0.7]}, "highest_power_factor_over_relaxation_time_1e10_W_per_m_K2_s": {"300 K": 3.6, "600 K": 10, "900 K": 17}, "doping_at_that_power_factor_per_cm3": {"300 K": 8e+19, "600 K": 1e+20, "900 K": 2e+20}, "seebeck_coefficient_at_that_power_factor_microvolt_per_K": {"300 K": 89, "600 K": 129, "900 K": 152}, "with_a_coefficient_of_at_least_100_microvolt_per_K": {"highest_power_factor_over_relaxation_time_1e10_W_per_m_K2_s": {"300 K": 3.5}, "doping_at_that_power_factor_per_cm3": {"300 K": 6e+19}, "seebeck_coefficient_at_that_power_factor_microvolt_per_K": {"300 K": 101}}, "gap_of_these_bands_eV": 1.4}, "ground_state": {"method": "r²SCAN+rVV10", "program": "dft", "energy_above_hull_meV_per_atom": 0, "magnetic_order": "none"}, "notes_on_the_results": {"notes": ["The bands have a gap of 1.40 eV, against a gap of 1.59 eV without spin–orbit coupling.", "Within 0.3 eV of their top, the valence bands have maxima at Γ (one valley) and at Γ (one valley, 0.09 eV lower).", "The undoped values hang on the gap, and the coefficient above all on the assumption that electrons and holes have the same relaxation time. At 900 K they hold only for a perfect crystal, since a real one's defects can outnumber so few carriers. At 900 K the coefficient can be tens of μV/K off, since the sums count no state over 18 kT from the Fermi level. At 300 and 600 K the gap is too wide for the sums to give them.", "The highest power factor is sought among the dopings of 10¹⁷ to 10²¹ per cm³ that give the coefficient the carriers' own sign, and leave the Fermi level within 0.5 eV of the gap. At 300 K its coefficient is under 100 μV/K in size, so the carriers' own conduction of heat would leave a poor thermoelectric."]}, "run_times": {"this_property": ["r²SCAN single point, 2 runs (14 atoms): 10 s (3×3×3 k-mesh) and 27 s (5×5×5 k-mesh) on 4 vCPUs (Intel Xeon 6975P-C).", "r²SCAN single point with band energies (14 atoms, 3×3×3 k-mesh, bands at 42 k-points): 25 s on 4 vCPUs (AMD EPYC 9R45).", "r²SCAN single point with band energies (14 atoms, 3×3×3 k-mesh, bands at 16 k-points): 3 s on one H100 GPU.", "r²SCAN+SOC single point with band energies, 3 runs (14 atoms, 3×3×3 k-mesh): from 33 s (bands at 18 k-points) to 2.3 min (bands at 110 k-points) on 16 vCPUs (AMD EPYC), summing to 3.8 min.", "BoltzTraP2, band interpolation and Boltzmann transport (14 atoms, 30 bands, 138 irreducible k-points): 6 s on 4 vCPUs (Intel Xeon).", "BoltzTraP2, band interpolation and search for valleys (14 atoms, 30 bands, 138 irreducible k-points): 3 s on 4 vCPUs (Intel Xeon).", "Together these used 66 vCPU-minutes and 3 s of an H100."]}}